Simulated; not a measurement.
{"material": "Ir(111) on ReB₂(10−10) (rhenium diboride structure)", "family": "metal films on borides", "design": {"metal": "Ir(111)", "substrate": "ReB2(10-10)"}, "interface": "Ir(111) on ReB₂(10−10) (rhenium diboride structure)", "metal_structure": "fcc", "model": "A clean film on a clean face, at 0 K. It is strained to a common cell with at least six of its atoms to a layer, and never to a smaller one or a multiple of that, even where the two lattices match, so it usually meets the face at many different sites. The work of adhesion is the work to part them, or twice the metal's surface energy if that is less. The contact angle follows from it by the Young–Dupré equation.", "method": "r²SCAN+rVV10 with PAW at 450 eV, in the DFT code. The learned potential PET-MAD searched for the face's reconstruction and the film's placing, and DFT relaxed the lowest that it found, with the ceramic's lower half held and the film's outer layers rigid. There is no dipole correction. Each material's crystal and surface energy, and an insulator's band edges, were calculated once beforehand, and aren't among this design's timed runs.", "check_against_measurements": {"summary": "The work of adhesion was compared with published wetting, mostly read at second hand (Samsonov 1973, Passerone 2006 and 2007, and others). Nearly all is of liquid drops, whose works were divided by 0.78, the median ratio of the liquids' measured tensions to the calculated surface energies. On 18 pairs, changes were 1.21 J/m² off, against 1.36 for predicting none. All 18 were calculated to wet fully, though 13 were measured at over 90°, perhaps on oxidised faces. Each value is then twice the metal's surface energy, whatever the substrate. With one disputed pair, Cu on TiB₂, the method is no better than predicting no change. The height is unchecked. Those pairs are all on TiB₂, ZrB₂ and HfB₂, so the other borides are unchecked, as are films of Sb, Bi and compounds.", "properties": {"work of adhesion": {"bar": "missed, with an error in a change of 1.21 J/m² where at most 0.45 was allowed, and 55% of signs right where 80% were needed", "least_change_taken_as_resolved": "1.3 J/m²"}}}, "work_of_adhesion_J_per_m2": 5.01, "work_to_part_J_per_m2": 5.01, "work_to_part_before_sides_relax_J_per_m2": 5.66, "work_to_part_by_PET_MAD_J_per_m2": 4.2, "contact_angle_degrees": 44, "metal_surface_energy_J_per_m2": 2.91, "ceramic_surface_energy_mean_of_both_faces_J_per_m2": 3.74, "first_layer_above_highest_ceramic_atom_angstrom": 1.97, "first_layer_to_nearest_ceramic_atom": {"Ir–Re": {"least_angstrom": 2.45, "mean_angstrom": 2.78}, "Ir–B": {"least_angstrom": 2.08, "mean_angstrom": 2.44}}, "in_the_top_angstrom_of_a_cell_of_the_bare_face": "2 Re and 4 B", "area_angstrom2": 86.4, "film_principal_strains": [0.0055, -0.0357], "angle_as_laid_between_film_shortest_in_plane_bond_and_face_shortest_repeat_degrees": 23.2, "k_mesh": [3, 3, 1], "crystals": ["ReB₂ is indexed in P63/mmc, with a = 2.897 Å, c = 7.457 Å, as DFT relaxed it. It started from the Crystallography Open Database's entry 2310090, which PET-MAD relaxed first."], "structure_relaxed_by_PET_MAD": {"cell_angstrom": [[5.794, 7.457, 0.0], [-5.794, 7.457, 0.0], [0.0, 0.0, 28.0]], "elements": ["Re", "Re", "Re", "Re", "B", "B", "B", "B", "B", "B", "B", "B", "Re", "Re", "Re", "Re", "B", "B", "B", "B", "B", "B", "B", "B", "Re", "Re", "Re", "Re", "B", "B", "B", "B", "B", "B", "B", "B", "Re", "Re", "Re", "Re", "B", "B", "B", "B", "B", "B", "B", "B", "Re", "Re", "Re", "Re", "B", "B", "B", "B", "B", "B", "B", "B", "Re", "Re", "Re", "Re", "B", "B", "B", "B", "B", "B", "B", "B", "Re", "Re", "Re", "Re", "B", "B", "B", "B", "B", "B", "B", "B", "Re", "Re", "Re", "Re", "B", "B", "B", "B", "B", "B", "B", "B", "Ir", "Ir", "Ir", "Ir", "Ir", "Ir", "Ir", "Ir", "Ir", "Ir", "Ir", "Ir", "Ir", "Ir", "Ir", "Ir", "Ir", "Ir", "Ir", "Ir", "Ir", "Ir", "Ir", "Ir", "Ir", "Ir", "Ir", "Ir", "Ir", "Ir", "Ir", "Ir", "Ir", "Ir", "Ir", "Ir", "Ir", "Ir", "Ir", "Ir", "Ir", "Ir", "Ir", "Ir", "Ir", "Ir", "Ir", "Ir", "Ir", "Ir", "Ir", "Ir", "Ir", "Ir", "Ir", "Ir"], "positions_angstrom": [[-2.896, 9.321, 5.502], [0.001, 1.864, 5.502], [0.001, 9.321, 5.502], [2.898, 9.321, 5.502], [2.899, 4.072, 5.5], [0.002, 4.072, 5.5], [0.002, 11.529, 5.5], [-2.896, 4.072, 5.5], [2.898, 7.113, 5.502], [0.001, 7.113, 5.502], [0.001, 14.57, 5.502], [-2.896, 7.113, 5.502], [-1.448, 13.049, 6.213], [1.45, 5.592, 6.213], [-4.345, 5.592, 6.213], [-1.448, 5.592, 6.213], [-1.447, 10.831, 6.113], [1.45, 3.374, 6.113], [1.45, 10.831, 6.113], [-1.447, 3.374, 6.113], [-1.447, 7.811, 6.113], [-4.345, 7.811, 6.113], [1.45, 7.811, 6.113], [4.347, 7.811, 6.113], [-1.448, 9.321, 7.865], [-4.346, 9.321, 7.865], [1.449, 9.321, 7.865], [-1.448, 1.864, 7.865], [-1.448, 11.536, 7.872], [1.449, 4.079, 7.872], [1.449, 11.536, 7.872], [-1.448, 4.079, 7.872], [4.346, 7.106, 7.872], [1.449, 7.106, 7.872], [-4.346, 7.106, 7.872], [-1.448, 7.106, 7.872], [2.897, 5.593, 8.704], [-0.0, 5.593, 8.704], [0.0, 13.05, 8.704], [-2.897, 5.593, 8.704], [-2.897, 10.827, 8.704], [-0.0, 3.37, 8.704], [0.0, 10.827, 8.704], [2.897, 10.827, 8.704], [-2.897, 7.815, 8.704], [0.0, 0.358, 8.704], [-0.0, 7.815, 8.704], [2.897, 7.815, 8.704], [-2.891, 9.32, 10.402], [-0.003, 1.862, 10.405], [0.001, 9.32, 10.404], [2.901, 9.32, 10.405], [2.906, 4.081, 10.385], [0.002, 4.079, 10.382], [-0.004, 11.54, 10.387], [-2.903, 4.081, 10.376], [2.901, 7.102, 10.387], [0.007, 7.103, 10.375], [-0.008, 14.56, 10.386], [-2.898, 7.105, 10.38], [4.346, 5.591, 11.241], [1.455, 5.587, 11.209], [-4.35, 5.593, 11.206], [-1.446, 5.589, 11.197], [-1.448, 10.819, 11.252], [1.457, 3.368, 11.22], [1.448, 10.823, 11.224], [-1.454, 3.368, 11.219], [-1.442, 7.816, 11.215], [-4.353, 7.815, 11.219], [1.452, 7.817, 11.226], [4.344, 7.823, 11.257], [-1.423, 9.315, 12.934], [-4.342, 9.317, 12.878], [1.451, 9.316, 12.911], [-1.469, 1.863, 12.946], [-1.446, 11.534, 12.932], [1.476, 4.048, 12.9], [1.447, 11.558, 12.874], [-1.474, 4.093, 12.865], [4.345, 7.106, 12.935], [1.454, 7.08, 12.875], [-4.368, 7.132, 12.897], [-1.423, 7.089, 12.858], [2.885, 5.604, 13.666], [0.011, 5.512, 13.613], [0.014, 13.031, 13.651], [-2.901, 5.666, 13.605], [-2.895, 10.806, 13.807], [0.001, 3.327, 13.682], [0.027, 10.825, 13.776], [2.874, 10.88, 13.7], [-2.893, 7.853, 13.683], [0.002, 0.373, 13.808], [0.019, 7.755, 13.684], [2.874, 7.812, 13.796], [-0.582, 3.515, 15.728], [-0.218, 6.222, 15.99], [-2.347, 7.646, 15.732], [1.429, 1.841, 15.756], [2.289, 7.196, 15.825], [0.154, 8.8, 15.466], [-1.918, 10.348, 15.765], [1.847, 4.519, 15.829], [2.686, 9.827, 15.491], [0.569, 11.421, 15.807], [4.341, 5.575, 15.903], [-2.703, 4.968, 15.984], [1.006, 14.066, 15.854], [4.789, 8.283, 15.75], [-0.086, 2.012, 18.046], [0.337, 4.674, 18.077], [-1.741, 6.257, 18.119], [-3.792, 7.881, 18.076], [2.821, 5.733, 18.113], [0.777, 7.37, 18.104], [-1.314, 8.915, 18.039], [2.405, 3.059, 18.051], [3.228, 8.4, 18.08], [1.17, 9.99, 18.033], [-0.906, 11.573, 18.073], [3.639, 11.022, 18.106], [1.579, 12.656, 18.108], [5.306, 6.82, 18.077], [0.465, 0.569, 20.286], [0.878, 3.232, 20.286], [-1.191, 4.83, 20.286], [-3.26, 6.428, 20.286], [3.362, 4.297, 20.286], [1.292, 5.895, 20.286], [-0.777, 7.493, 20.286], [-2.847, 9.091, 20.286], [3.776, 6.96, 20.286], [1.706, 8.558, 20.286], [-0.363, 10.156, 20.286], [4.19, 9.624, 20.286], [2.12, 11.221, 20.286], [0.051, 12.819, 20.286], [-0.639, 3.409, 22.5], [-0.225, 6.073, 22.5], [-2.295, 7.67, 22.5], [1.43, 1.812, 22.5], [2.258, 7.138, 22.5], [0.189, 8.736, 22.5], [-1.881, 10.334, 22.5], [1.844, 4.475, 22.5], [2.672, 9.801, 22.5], [0.602, 11.399, 22.5], [4.328, 5.54, 22.5], [-2.709, 5.007, 22.5], [1.016, 14.062, 22.5], [4.741, 8.203, 22.5]]}, "structure_relaxed_by_DFT": {"cell_angstrom": [[5.794, 7.457, 0.0], [-5.794, 7.457, 0.0], [0.0, 0.0, 28.0]], "elements": ["Re", "Re", "Re", "Re", "B", "B", "B", "B", "B", "B", "B", "B", "Re", "Re", "Re", "Re", "B", "B", "B", "B", "B", "B", "B", "B", "Re", "Re", "Re", "Re", "B", "B", "B", "B", "B", "B", "B", "B", "Re", "Re", "Re", "Re", "B", "B", "B", "B", "B", "B", "B", "B", "Re", "Re", "Re", "Re", "B", "B", "B", "B", "B", "B", "B", "B", "Re", "Re", "Re", "Re", "B", "B", "B", "B", "B", "B", "B", "B", "Re", "Re", "Re", "Re", "B", "B", "B", "B", "B", "B", "B", "B", "Re", "Re", "Re", "Re", "B", "B", "B", "B", "B", "B", "B", "B", "Ir", "Ir", "Ir", "Ir", "Ir", "Ir", "Ir", "Ir", "Ir", "Ir", "Ir", "Ir", "Ir", "Ir", "Ir", "Ir", "Ir", "Ir", "Ir", "Ir", "Ir", "Ir", "Ir", "Ir", "Ir", "Ir", "Ir", "Ir", "Ir", "Ir", "Ir", "Ir", "Ir", "Ir", "Ir", "Ir", "Ir", "Ir", "Ir", "Ir", "Ir", "Ir", "Ir", "Ir", "Ir", "Ir", "Ir", "Ir", "Ir", "Ir", "Ir", "Ir", "Ir", "Ir", "Ir", "Ir"], "positions_angstrom": [[-2.896, 9.321, 5.502], [0.001, 1.864, 5.502], [0.001, 9.321, 5.502], [2.898, 9.321, 5.502], [2.899, 4.072, 5.5], [0.002, 4.072, 5.5], [0.002, 11.529, 5.5], [-2.896, 4.072, 5.5], [2.898, 7.113, 5.502], [0.001, 7.113, 5.502], [0.001, 14.57, 5.502], [-2.896, 7.113, 5.502], [-1.448, 13.049, 6.213], [1.45, 5.592, 6.213], [-4.345, 5.592, 6.213], [-1.448, 5.592, 6.213], [-1.447, 10.831, 6.113], [1.45, 3.374, 6.113], [1.45, 10.831, 6.113], [-1.447, 3.374, 6.113], [-1.447, 7.811, 6.113], [-4.345, 7.811, 6.113], [1.45, 7.811, 6.113], [4.347, 7.811, 6.113], [-1.448, 9.321, 7.865], [-4.346, 9.321, 7.865], [1.449, 9.321, 7.865], [-1.448, 1.864, 7.865], [-1.448, 11.536, 7.872], [1.449, 4.079, 7.872], [1.449, 11.536, 7.872], [-1.448, 4.079, 7.872], [4.346, 7.106, 7.872], [1.449, 7.106, 7.872], [-4.346, 7.106, 7.872], [-1.448, 7.106, 7.872], [2.897, 5.593, 8.704], [0.0, 5.593, 8.704], [0.0, 13.05, 8.704], [-2.897, 5.593, 8.704], [-2.897, 10.827, 8.704], [0.0, 3.37, 8.704], [0.0, 10.827, 8.704], [2.897, 10.827, 8.704], [-2.897, 7.815, 8.704], [0.0, 0.358, 8.704], [0.0, 7.815, 8.704], [2.897, 7.815, 8.704], [-2.892, 9.322, 10.421], [-0.007, 1.862, 10.421], [-0.001, 9.321, 10.415], [2.897, 9.32, 10.415], [2.904, 4.085, 10.385], [0.001, 4.082, 10.381], [-0.004, 11.542, 10.385], [-2.903, 4.085, 10.377], [2.9, 7.099, 10.386], [0.005, 7.098, 10.377], [-0.01, 14.556, 10.385], [-2.899, 7.102, 10.381], [4.345, 5.592, 11.235], [1.452, 5.586, 11.209], [-4.35, 5.597, 11.206], [-1.449, 5.59, 11.202], [-1.448, 10.824, 11.245], [1.453, 3.37, 11.218], [1.446, 10.827, 11.223], [-1.455, 3.371, 11.219], [-1.443, 7.812, 11.216], [-4.353, 7.812, 11.218], [1.448, 7.814, 11.224], [4.344, 7.817, 11.248], [-1.428, 9.321, 12.918], [-4.349, 9.32, 12.885], [1.446, 9.32, 12.904], [-1.471, 1.859, 12.925], [-1.445, 11.533, 12.924], [1.469, 4.052, 12.897], [1.445, 11.565, 12.878], [-1.477, 4.097, 12.87], [4.339, 7.106, 12.926], [1.45, 7.074, 12.88], [-4.369, 7.131, 12.897], [-1.425, 7.084, 12.868], [2.884, 5.604, 13.671], [0.002, 5.507, 13.648], [0.013, 13.036, 13.671], [-2.903, 5.672, 13.64], [-2.898, 10.799, 13.792], [-0.014, 3.328, 13.672], [0.018, 10.822, 13.77], [2.873, 10.867, 13.695], [-2.885, 7.858, 13.672], [-0.003, 0.381, 13.805], [0.017, 7.769, 13.691], [2.872, 7.814, 13.77], [-0.555, 3.538, 15.732], [-0.209, 6.231, 15.981], [-2.346, 7.654, 15.728], [1.444, 1.858, 15.738], [2.316, 7.208, 15.818], [0.175, 8.807, 15.482], [-1.902, 10.355, 15.728], [1.856, 4.545, 15.822], [2.698, 9.846, 15.495], [0.57, 11.436, 15.816], [4.352, 5.592, 15.911], [-2.685, 4.984, 15.98], [1.014, 14.079, 15.84], [4.79, 8.302, 15.748], [-0.069, 2.022, 18.027], [0.354, 4.695, 18.06], [-1.736, 6.266, 18.104], [-3.787, 7.898, 18.044], [2.825, 5.744, 18.088], [0.788, 7.387, 18.077], [-1.311, 8.932, 18.008], [2.42, 3.079, 18.019], [3.242, 8.414, 18.06], [1.182, 10.002, 18.015], [-0.896, 11.59, 18.058], [3.657, 11.031, 18.074], [1.594, 12.673, 18.08], [5.317, 6.834, 18.054], [0.472, 0.581, 20.265], [0.886, 3.244, 20.265], [-1.184, 4.842, 20.265], [-3.253, 6.44, 20.265], [3.369, 4.31, 20.265], [1.3, 5.907, 20.265], [-0.77, 7.505, 20.265], [-2.839, 9.103, 20.265], [3.783, 6.973, 20.265], [1.714, 8.571, 20.265], [-0.356, 10.168, 20.265], [4.197, 9.636, 20.265], [2.127, 11.234, 20.265], [0.058, 12.832, 20.265], [-0.632, 3.422, 22.479], [-0.218, 6.085, 22.479], [-2.288, 7.683, 22.479], [1.438, 1.824, 22.479], [2.265, 7.15, 22.479], [0.196, 8.748, 22.479], [-1.874, 10.346, 22.479], [1.852, 4.487, 22.479], [2.679, 9.814, 22.479], [0.61, 11.411, 22.479], [4.335, 5.552, 22.479], [-2.701, 5.02, 22.479], [1.024, 14.075, 22.479], [4.749, 8.216, 22.479]]}, "notes_on_the_results": {"warnings": ["The ceramic's highest atom, from which the height is taken, is one B that stands 0.21 Å higher than the top of the bare face. It needn't have risen alone."]}, "run_times": ["search of a film's placings with PET-MAD (152 atoms): 109 s on 16 vCPUs (Intel Xeon).", "r²SCAN+rVV10 relaxation of a slab, 5 runs (56 to 152 atoms): 40 to 592 s each on 16 vCPUs (AMD EPYC, Intel Xeon)."]}